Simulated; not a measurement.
{"formula": "BaCo2Al5", "space_group": "Immm", "property": "relaxed structure and formation energy", "method": {"name": "r²SCAN", "program": "dft", "known_error": "On magnetic metals in our tests, it missed measured formation enthalpies by 0.08 eV per atom and volumes by 2% on average. Its competing phases and elements may have used any of our builds. Put on one zero, their energies agreed within 0.13 meV per atom in nine of ten, but about one magnetic run in fifty ended in another state."}, "notes": ["A learned potential took the relaxation's first steps, and DFT finished it. No distortion of lower symmetry was looked for, except any that an order of spins or orbitals brings, so the crystal may be unstable against one.", "The hull is built from a list of measured and predicted phases of these elements, in the same method. Most of those were relaxed by a learned potential and then loosely by DFT, which in a few left the potential's cell as it was.", "In our tests the cohesive energies of 22 transition metals missed by 0.4 eV per atom on average, and a compound carries its elements' errors in proportion.", "The states at the Fermi level are averaged over about 0.1 eV.", "A label such as Al1 counts that element's sites, in the structure's order.", "The formation energy is relative to bcc Ba, ferromagnetic fcc Co (lower in r²SCAN than its usual form) and fcc Al.", "Our list of phases has no other structure of this formula, so none was compared.", "r²SCAN puts the magnetic metals Cr, Fe and Co too low in energy beside many of their compounds, so one that has been made can seem unstable, most of all where that element is among its competing phases. In our tests, the formation energies of CoSb, Co₂P, Zr₂Co, HfCo₂, FeGe, FeSi and Cr₃Si lay about 0.1 to 0.2 eV per atom above measured ones, but those of Pt's alloys with Cr or Fe (CrPt₃, FePt, FePt₃ and Fe₃Pt) lay about as far below."], "caution": "Some of these results are doubtful; see the notes after them.", "values": {"formation_energy_eV_per_atom": -0.305, "energy_above_hull_meV_per_atom": 129, "cohesive_energy_eV_per_atom": 3.99, "band_gap_eV": 0.0, "states_at_fermi_level_per_eV_per_atom": 0.48, "unenhanced_sommerfeld_coefficient_mJ_per_K2_per_mol_of_atoms": 1.13, "density_g_per_cm3": 4.32, "volume_Å3_per_atom": 18.73, "magnetic_order": "antiferromagnetic", "kind_of_order_is_decided_in_this_method": true, "net_moment_μB_per_formula_unit": 0.0, "dimensions_of_bonding": 3, "is_polar": false, "nearest_neighbours_Å": {"Co–Al": 2.27, "Ba–Al": 3.52}, "neighbours": {"Ba": "14 Al (2 at 3.52, 8 at 3.55 and 4 at 3.58 Å), 4 Co at 3.58 Å and 2 Ba at 4.08 Å", "Co": "7 Al (1 at 2.27, 4 at 2.45 and 2 at 2.46 Å) and 2 Ba at 3.58 Å", "Al1": "2 Co at 2.27 Å (180° apart), 8 Al at 3.07 Å and 2 Ba at 3.52 Å", "Al2": "3 Co (2 at 2.45 and 1 at 2.46 Å), 5 Al (1 at 2.62, 2 at 2.66 and 2 at 3.07 Å) and 3 Ba (2 at 3.55 and 1 at 3.58 Å)"}, "lowest_mixture_of_other_formulas": [{"formula": "BaCo2Al9", "space_group": "P6/mmm", "share_of_atoms": 0.423, "formation_energy_eV_per_atom": -0.416, "structure_is_by_analogy": true}, {"formula": "CoAl", "space_group": "Pm-3m", "share_of_atoms": 0.359, "formation_energy_eV_per_atom": -0.537, "structure_is_from": "the Materials Project"}, {"formula": "Ba7Al10", "space_group": "R-3m", "share_of_atoms": 0.218, "formation_energy_eV_per_atom": -0.299, "structure_is_from": "the Materials Project"}], "energy_above_that_mixture_meV_per_atom": 129}, "structure": {"cell": {"a": 4.079, "b": 7.049, "c": 10.424}, "sites": [["Ba", "2a", 0, 0, 0], ["Co", "4j", 0.5, 0, 0.2826], ["Al", "2d", 0.5, 0, 0.5], ["Al", "8l", 0, 0.1857, 0.3198]], "relaxed_in": "r²SCAN", "before_relaxation": {"source": "a calculated one from the Alexandria database", "space_group": "Immm", "cell": {"a": 4.082, "b": 7.09, "c": 10.367}, "sites": [["Ba", "2a", 0, 0, 0], ["Co", "4j", 0.5, 0, 0.2796], ["Al", "2d", 0.5, 0, 0.5], ["Al", "8l", 0, 0.1872, 0.3246]]}}, "notes_on_the_results": {"notes": ["Only some starts reach its moments, and DFT often gives such a metal moments that the real one lacks, so this one's may not be real."]}, "run_times": {"relaxation_and_ground_state": ["The learned potential PET-OMat, first guess at the structure, which DFT may not use (8 atoms): 9 s on 4 vCPUs (AMD EPYC).", "r²SCAN single point, 10 runs (8 atoms): from 6 s (72 k-points, spin-polarised) to 18 s (576 k-points) on 4 vCPUs (AMD EPYC), summing to 2.0 min.", "r²SCAN single point, 9 runs (16 atoms, spin-polarised): from 8 s (144 k-points, light settings) to 34 s (288 k-points) on 16 vCPUs (AMD EPYC), summing to 2.1 min.", "r²SCAN relaxation, 5 runs (288 k-points, spin-polarised): from 10 s (8 atoms, 4 steps) to 26 s (16 atoms, 4 steps) on 16 vCPUs (AMD EPYC), summing to 78 s.", "r²SCAN single point with band energies (16 atoms, 288 k-points, bands at 150 k-points, spin-polarised): 28 s on 16 vCPUs (AMD EPYC).", "Together these used 70 vCPU-minutes."]}}